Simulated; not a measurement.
{"material": "amorphous SiO₂/largely crystalline HfO₂ with an oxide layer of 50% La and 50% Li", "family": "dipole layers between amorphous silica and largely crystalline hafnia", "design": {"dopant": "La", "codopant": "Li", "share": 50}, "added_cations_1e14_per_cm2": {"La": 3.63, "Li": 3.63}, "method": "Learned potentials made this structure. NEP89 quenched the two films, and PET-MAD relaxed them, and then, with every mass set to 25 u, melted the middle of the stack at 5000 K, held it at 3200 K for 4.5 ps, cooled it to 1400 K in 9 ps and then to 100 K, and relaxed it. r²SCAN at 500 eV (PAW, Γ point, dipole correction) then relaxed it for up to 12 steps, towards 0.12 eV/Å. Atoms tagged 0 stayed where the potentials put them, and those tagged 2 moved as one body. The undoped stacks' and crystalline oxides' values were calculated beforehand in the DFT code, with the same PAW files. A threshold shift is the vacuum step of a blank, which is the same stack with a layer of HfO₂, less this stack's.", "check_against_measurements": "This method missed its check: for six elements, differences between mean shifts were 0.32 V off, where 0.25 was allowed and predicting no change gives 0.44. That supports a large change's direction, and not its size. The other quantities are unchecked. No measured shift was compared for Li.", "limits": "There is no silicon channel, gate metal or fixed charge, and the layer was put at the interface by hand. The potentials have no explicit long-range electrostatics. PET-MAD's energies favour large dipoles more than r²SCAN's do, so it probably exaggerates differences between layers. The slab's free faces can set its gap. The melt's height is fixed by an assumed volume for each oxide, which the added thickness mostly repeats.", "note": "This is one small glass. Its step scatters from glass to glass by 0.6 to 1.2 V, depending on the layer, so only the mean of many is a prediction. A state's shares are as the DFT code divides it among the atoms, and another division would give other shares.", "zero_of_the_shifts": "The blank only adds HfO₂ to HfO₂, which should shift nothing, yet its vacuum step lies 0.26 ± 0.05 V from that of the stack with no layer, for an unknown cause. So the zero of these shifts is unsure by about that much, and those from the blank were mostly more negative than the measured ones.", "threshold_shift_of_all_cells_V": {"mean": -0.989, "standard_error": 0.079, "cells": 128, "mean_from_the_stack_with_no_layer": -0.724}, "r2SCAN": {"vacuum_step_hafnia_less_silica_eV": -1.607, "slab_gap_eV": 4.034, "highest_filled_state_shares": {"O": 0.92, "Si": 0.0, "Hf": 0.03, "Li": 0.02, "La": 0.02}, "lowest_empty_state_shares": {"O": 0.4, "Si": 0.0, "Hf": 0.6, "Li": 0.0, "La": 0.0}, "threshold_shift_V": 1.06, "largest_force_left_eV_per_angstrom": 0.175, "dopants": {"La": {"effective_coordination_number": 5.28, "oxygen_bond_angstrom": 2.43, "share_of_its_oxygens_on_Si": 0.5, "share_of_its_oxygens_on_Hf": 0.67}, "Li": {"effective_coordination_number": 3.67, "oxygen_bond_angstrom": 2.002, "share_of_its_oxygens_on_Si": 0.46, "share_of_its_oxygens_on_Hf": 0.69}}, "Si_O_Si_bridges": 43, "oxygens_on_one_Si": 10, "O_O_bonds": 0}, "structure_from_the_learned_potentials": {"cell_angstrom": [10.5, 10.5, 28.0], "elements": "O O Si Si O O O O O Si O O O Si Si Si O O Si O Si O O Si O Si O Si O O O O O O O Si Si O Si O Si Si Si O O O Si Si O Si O O O O Si O O Si O O O O O O Si O O O O O Si O Hf O O O O Hf Hf Hf O O O O O Hf O Hf O Hf O O O O Hf Hf O O Hf O O O Hf Hf Hf O O O O Hf O O Hf O O Hf Hf O O O O O O O O Hf O Hf O O O O Hf O O O Hf Hf O Hf O O Hf O Li La Li La O O La La O O O O Li O O Li", "tags": "0101110001010011111010110011101101100000001000010100000110111011010100112212122211112121211122221212111212221122211211221221111211121221222112121111111111111111", "positions_angstrom": [[4.548, 9.423, 6.14], [9.847, 3.327, 9.286], [1.286, 8.733, 8.75], [0.256, 1.997, 9.721], [2.703, 4.375, 14.77], [4.057, 0.54, 10.481], [8.358, 1.677, 8.311], [8.595, 7.397, 7.604], [8.01, 4.345, 7.416], [4.045, 6.796, 10.054], [7.079, 8.586, 5.651], [2.439, 1.676, 13.29], [4.397, 6.359, 8.528], [4.321, 5.8, 7.031], [4.892, 9.714, 11.059], [1.723, 7.762, 11.262], [8.835, 8.651, 9.847], [6.82, 4.748, 10.67], [7.894, 5.856, 11.199], [0.946, 1.65, 8.293], [9.365, 7.333, 9.035], [2.76, 8.645, 8.062], [6.072, 1.58, 9.548], [1.19, 2.284, 12.506], [8.089, 6.135, 5.425], [7.242, 4.876, 6.071], [6.439, 9.709, 10.492], [4.48, 1.894, 9.628], [2.44, 8.07, 12.69], [6.336, 0.711, 5.169], [4.36, 8.339, 10.351], [2.475, 6.634, 10.352], [6.229, 2.314, 7.208], [4.258, 0.578, 18.788], [0.901, 3.841, 12.929], [0.662, 1.818, 6.682], [0.393, 9.435, 6.075], [3.767, 2.085, 8.143], [6.037, 2.273, 5.61], [2.039, 2.406, 6.106], [8.977, 3.139, 7.88], [6.831, 1.205, 8.209], [9.92, 0.169, 11.942], [0.237, 0.528, 5.776], [6.647, 10.227, 7.588], [4.456, 2.57, 5.47], [3.451, 2.866, 6.725], [7.728, 8.919, 10.994], [1.895, 8.942, 5.633], [1.13, 4.45, 14.44], [9.952, 2.892, 6.597], [6.951, 3.549, 5.099], [3.434, 4.455, 7.007], [9.718, 8.455, 5.482], [8.378, 7.651, 6.017], [4.424, 3.354, 10.338], [1.335, 2.437, 10.853], [3.227, 8.516, 6.488], [8.401, 9.965, 12.104], [7.284, 7.417, 11.57], [0.306, 9.613, 12.736], [3.613, 6.975, 6.161], [6.735, 7.373, 14.963], [4.704, 5.869, 11.212], [6.135, 9.835, 6.09], [8.896, 6.059, 9.917], [0.512, 7.299, 8.926], [5.385, 3.764, 12.734], [0.296, 9.447, 7.688], [5.799, 5.492, 6.465], [5.34, 4.352, 11.27], [1.534, 9.116, 10.301], [1.453, 0.387, 21.371], [5.288, 9.141, 20.892], [7.695, 7.403, 19.283], [0.084, 0.391, 22.844], [9.167, 7.864, 14.49], [9.29, 2.136, 22.472], [1.452, 7.387, 21.37], [9.29, 9.135, 22.474], [7.04, 3.958, 19.245], [7.061, 0.307, 19.317], [4.183, 2.914, 17.499], [7.321, 9.322, 17.15], [5.333, 7.39, 22.85], [5.718, 7.302, 16.731], [8.144, 0.386, 22.9], [1.121, 7.44, 17.271], [2.564, 2.137, 21.088], [8.463, 5.562, 18.825], [4.206, 7.47, 15.504], [6.93, 2.03, 17.401], [0.085, 7.39, 22.845], [8.144, 3.887, 22.898], [4.037, 9.135, 22.475], [6.701, 7.387, 21.376], [10.038, 0.67, 10.374], [0.037, 5.643, 20.887], [0.493, 0.185, 17.328], [7.812, 2.137, 21.088], [0.361, 5.858, 14.314], [9.484, 0.633, 18.613], [5.84, 4.033, 17.373], [1.452, 3.887, 21.371], [3.225, 9.276, 18.957], [8.144, 7.386, 22.901], [5.333, 0.389, 22.849], [7.813, 5.638, 21.087], [1.902, 3.865, 19.24], [2.866, 2.118, 18.785], [7.815, 9.136, 21.088], [5.333, 3.889, 22.85], [4.036, 5.636, 22.476], [9.468, 3.646, 18.479], [1.433, 2.06, 17.363], [4.037, 2.136, 22.477], [5.758, 0.258, 17.489], [10.141, 8.753, 17.903], [0.038, 9.141, 20.888], [5.286, 5.642, 20.893], [4.91, 8.779, 17.918], [0.084, 3.888, 22.843], [2.892, 3.888, 22.898], [1.996, 5.632, 17.136], [2.113, 7.528, 19.123], [8.196, 2.129, 18.921], [9.895, 0.12, 15.756], [6.702, 0.386, 21.377], [5.115, 0.352, 15.639], [10.08, 6.012, 17.701], [7.36, 5.687, 17.197], [2.892, 0.386, 22.899], [0.451, 7.784, 13.672], [0.037, 2.142, 20.886], [2.566, 9.137, 21.084], [1.782, 0.341, 19.31], [9.289, 5.637, 22.473], [6.701, 3.887, 21.376], [5.286, 2.142, 20.892], [0.712, 4.13, 17.5], [4.766, 5.733, 17.582], [2.891, 7.387, 22.898], [8.44, 9.241, 18.852], [2.565, 5.637, 21.086], [3.124, 5.662, 18.84], [4.347, 2.742, 14.425], [3.419, 5.726, 15.906], [8.315, 5.632, 14.816], [6.054, 4.036, 15.466], [0.196, 3.755, 15.595], [3.407, 9.333, 14.522], [8.065, 9.685, 14.852], [4.943, 9.532, 12.663], [1.445, 8.063, 15.373], [0.353, 7.042, 11.732], [10.21, 1.566, 12.741], [5.767, 7.433, 13.17], [2.196, 9.447, 17.24], [8.593, 5.351, 12.53], [0.144, 5.16, 11.575]]}, "structure_after_r2SCAN": {"cell_angstrom": [10.5, 10.5, 28.0], "elements": "O O Si Si O O O O O Si O O O Si Si Si O O Si O Si O O Si O Si O Si O O O O O O O Si Si O Si O Si Si Si O O O Si Si O Si O O O O Si O O Si O O O O O O Si O O O O O Si O Hf O O O O Hf Hf Hf O O O O O Hf O Hf O Hf O O O O Hf Hf O O Hf O O O Hf Hf Hf O O O O Hf O O Hf O O Hf Hf O O O O O O O O Hf O Hf O O O O Hf O O O Hf Hf O Hf O O Hf O Li La Li La O O La La O O O O Li O O Li", "tags": "0101110001010011111010110011101101100000001000010100000110111011010100112212122211112121211122221212111212221122211211221221111211121221222112121111111111111111", "positions_angstrom": [[4.548, 9.423, 6.14], [9.851, 3.374, 9.257], [1.286, 8.733, 8.75], [0.278, 2.087, 9.707], [2.293, 4.919, 14.836], [4.016, 0.572, 10.418], [8.358, 1.677, 8.311], [8.595, 7.397, 7.604], [8.01, 4.345, 7.416], [4.016, 6.838, 10.042], [7.079, 8.586, 5.651], [2.169, 1.936, 13.451], [4.397, 6.359, 8.528], [4.321, 5.8, 7.031], [4.861, 9.78, 11.027], [1.686, 7.882, 11.25], [8.816, 8.721, 9.774], [6.758, 4.786, 10.618], [7.784, 5.934, 11.143], [0.946, 1.65, 8.293], [9.362, 7.358, 9.034], [2.76, 8.645, 8.062], [6.074, 1.612, 9.544], [0.957, 2.504, 12.549], [8.089, 6.135, 5.425], [7.242, 4.876, 6.071], [6.439, 9.825, 10.575], [4.482, 1.924, 9.604], [2.354, 8.202, 12.695], [6.336, 0.711, 5.169], [4.412, 8.377, 10.335], [2.445, 6.74, 10.383], [6.229, 2.314, 7.208], [3.928, 1.446, 18.633], [0.62, 4.032, 12.996], [0.662, 1.818, 6.682], [0.393, 9.435, 6.075], [3.767, 2.085, 8.143], [6.037, 2.273, 5.61], [2.039, 2.406, 6.106], [8.977, 3.139, 7.88], [6.831, 1.205, 8.209], [9.905, 0.343, 11.882], [0.237, 0.528, 5.776], [6.647, 10.227, 7.588], [4.456, 2.57, 5.47], [3.451, 2.866, 6.725], [7.737, 8.971, 10.942], [1.895, 8.942, 5.633], [0.748, 4.83, 14.426], [9.952, 2.892, 6.597], [6.951, 3.549, 5.099], [3.434, 4.455, 7.007], [9.718, 8.455, 5.482], [8.378, 7.651, 6.017], [4.395, 3.386, 10.285], [1.275, 2.546, 10.92], [3.227, 8.516, 6.488], [8.49, 9.975, 12.058], [7.241, 7.499, 11.465], [0.48, 10.004, 12.715], [3.613, 6.975, 6.161], [6.546, 8.19, 14.947], [4.623, 5.875, 11.19], [6.135, 9.835, 6.09], [8.858, 6.1, 9.922], [0.512, 7.299, 8.926], [5.297, 3.771, 12.686], [0.296, 9.447, 7.688], [5.799, 5.492, 6.465], [5.288, 4.386, 11.225], [1.544, 9.213, 10.264], [1.14, 1.294, 21.227], [4.975, 10.048, 20.748], [7.316, 8.306, 19.122], [-0.229, 1.298, 22.7], [9.035, 8.369, 14.44], [8.977, 3.043, 22.328], [1.139, 8.294, 21.226], [8.977, 10.042, 22.33], [6.672, 4.844, 19.11], [6.709, 1.216, 19.17], [3.879, 3.766, 17.362], [6.98, 10.238, 16.987], [5.02, 8.297, 22.706], [5.386, 8.165, 16.62], [7.832, 1.293, 22.756], [0.76, 8.277, 17.187], [2.252, 3.044, 20.944], [8.112, 6.449, 18.708], [3.993, 8.306, 15.288], [6.587, 2.928, 17.22], [-0.228, 8.297, 22.701], [7.831, 4.794, 22.755], [3.724, 10.042, 22.331], [6.388, 8.294, 21.232], [10.04, 0.758, 10.323], [-0.276, 6.55, 20.743], [0.166, 1.058, 17.179], [7.5, 3.044, 20.944], [0.064, 6.226, 14.04], [9.118, 1.539, 18.404], [5.49, 4.946, 17.256], [1.139, 4.794, 21.227], [2.873, 10.162, 18.786], [7.831, 8.293, 22.757], [5.02, 1.296, 22.705], [7.5, 6.545, 20.943], [1.59, 4.74, 19.121], [2.551, 2.991, 18.653], [7.502, 10.043, 20.944], [5.02, 4.796, 22.706], [3.724, 6.543, 22.332], [9.128, 4.549, 18.455], [1.13, 2.925, 17.25], [3.725, 3.043, 22.333], [5.413, 1.139, 17.314], [9.779, 9.626, 17.778], [-0.275, 10.048, 20.744], [4.974, 6.549, 20.749], [4.56, 9.663, 17.757], [-0.229, 4.795, 22.699], [2.579, 4.795, 22.755], [1.644, 6.469, 17.054], [1.776, 8.41, 19.006], [7.826, 3.019, 18.76], [9.688, 0.846, 15.561], [6.389, 1.293, 21.233], [4.661, 1.207, 15.506], [9.728, 6.873, 17.581], [7.032, 6.513, 17.08], [2.58, 1.294, 22.755], [0.29, 8.145, 13.595], [-0.276, 3.049, 20.742], [2.253, 10.044, 20.94], [1.461, 1.221, 19.166], [8.976, 6.544, 22.329], [6.388, 4.794, 21.232], [4.973, 3.049, 20.748], [0.363, 4.986, 17.442], [4.42, 6.627, 17.498], [2.579, 8.294, 22.754], [8.083, 10.146, 18.692], [2.252, 6.544, 20.942], [2.782, 6.549, 18.7], [4.063, 3.395, 14.501], [2.94, 6.632, 15.677], [7.951, 6.253, 14.723], [5.698, 4.985, 15.336], [-0.29, 4.409, 15.618], [2.922, 10.135, 14.165], [7.89, 10.23, 14.696], [4.759, 9.758, 12.638], [1.257, 8.575, 15.266], [0.211, 7.364, 11.664], [9.968, 1.777, 12.666], [5.088, 8.142, 13.675], [1.815, 10.274, 17.071], [8.403, 5.496, 12.546], [-0.247, 5.551, 12.032]]}, "run_times": ["melt and quench of 2 cells with the learned potential PET-MAD, 64 runs (160 atoms): 3,018 to 5,734 s each on 4 vCPUs (AMD EPYC, Intel Xeon).", "r²SCAN relaxation, 128 runs (160 atoms): 147 to 932 s each on 16 vCPUs (AMD EPYC, Intel Xeon).", "HSE06 single point, 4 runs (160 atoms): 391 to 880 s each on 16 vCPUs (AMD EPYC, Intel Xeon)."]}